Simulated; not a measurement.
{"formula": "NiFeCl5", "space_group": "C2/c", "property": "effective masses", "method": {"name": "r²SCAN+U+rVV10 without spin–orbit coupling or phonons, as the bare bands' conductivity masses, averaged over each edge's carriers at 300 K", "program": "The DFT code and BoltzTraP2 26.3.1"}, "notes": ["A carrier's mass is the harmonic mean over directions.", "The distance to the next band is the least at one k-point, among the states within 0.1 eV of the edge.", "A density-of-states mass is that of one band with both spins which would hold as many carriers.", "The moments are held in their order, which a real crystal may have lost at 300 K. Another order, even of nearly the same energy, can halve or double a heavy mass.", "These masses can depend strongly on the U, and with the same U two codes differed by a quarter in one of our tests. Real carriers in such a crystal may hop as small polarons, which are left out.", "Coordinates of k are in the reciprocal axes of the conventional cell.", "The remaining notes are on the crystal's structure and ground state.", "In our tests on five chlorides and bromides, the gap in r²SCAN with a U was up to 1.5 eV too narrow.", "r²SCAN+U+rVV10 can choose the wrong magnetic order, or give one to a crystal that really has none."], "caution": "Some of these results are doubtful; see the notes after them.", "structure": {"cell": {"a": 7.41, "b": 11.166, "c": 8.621, "beta": 111.45}, "sites": [["Ni", "4a", 0, 0, 0], ["Fe", "4e", 0, 0.2941, 0.25], ["Cl", "4e", 0, 0.9163, 0.25], ["Cl", "8f", 0.1658, 0.1804, 0.1391], ["Cl", "8f", 0.1799, 0.4139, 0.4538]], "relaxed_in": "r²SCAN+U+rVV10 (U = 2.4 eV on Ni and 2.5 eV on Fe)", "starting_structure": "a calculated one from the Alexandria database"}, "values": {"electron_mass_mₑ": 3.8, "electron_masses_by_direction_mₑ": {"at 2° from c": 2.7, "along b": 4.3, "at 2° from the normal to the bc plane": 5.4}, "electron_density_of_states_mass_mₑ": 2.2, "effective_density_of_conduction_states_at_300_K_per_cm3": 8e+19, "conduction_bottom_at": "zone-boundary point k = (0, 1, 0)", "distance_to_the_next_conduction_band_of_its_spin_eV": 0.08, "distance_to_the_conduction_bottom_of_the_other_spin_eV": 1.07, "hole_mass_mₑ": 2.1, "hole_masses_by_direction_mₑ": {"at 2° from c": 0.94, "along b": 3.6, "at 2° from the normal to the bc plane": 14}, "hole_density_of_states_mass_mₑ": 3.1, "effective_density_of_valence_states_at_300_K_per_cm3": 1.4e+20, "valence_top_at": "zone-boundary point k = (0.5, 0.5, 0)", "distance_to_the_next_valence_band_of_its_spin_eV": 0.15, "distance_to_the_valence_top_of_the_other_spin_eV": 0.22}, "ground_state": {"method": "r²SCAN+U+rVV10", "program": "dft", "energy_above_hull_meV_per_atom": 92, "magnetic_order": "ferrimagnetic"}, "notes_on_the_results": {"on_the_method": {"known_error": "We have no test on magnets or on bands as narrow as its electrons', whose masses depend strongly on the functional and the U, and whose real carriers often hop as small polarons."}}, "run_times": {"this_property": ["r²SCAN+U+rVV10 single point with band energies, 5 runs (14 atoms, 120 k-points, spin-polarised): from 13 s (bands at 55 k-points) to 52 s (bands at 267 k-points) on 16 vCPUs, summing to 2.8 min.", "BoltzTraP2, band interpolation and Boltzmann transport (14 atoms, 17 bands, 580 irreducible k-points): 15 s on 4 vCPUs (AMD EPYC).", "Together these used 46 vCPU-minutes."]}}